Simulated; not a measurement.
{"formula": "MgCu4Sb2", "space_group": "P4_2/mnm", "property": "electric field gradients and quadrupole couplings", "method": {"name": "r²SCAN", "program": "dft", "known_error": "In our tests on 74 crystals, 83 quadrupole couplings of various elements lay typically 10% from the measured ones, and within 25% four times in five, though small ones can be far off."}, "notes": ["The gradients are for atoms at rest. Vzz is the tensor's principal value of largest size. A coupling is the size of eQVzz/h, for the isotope's tabulated quadrupole moment Q (Stone, IAEA, INDC(NDS)-0833, 2021).", "Spin–orbit coupling is left out, which can move the gradients at and beside Sb. In our tests it moved some heavy elements' by next to nothing, and Bi's in Bi₂Se₃ by over half."], "caution": "Some of these results are doubtful; see the notes after them.", "structure": {"cell": {"a": 7.602, "c": 4.247}, "sites": [["Mg", "2a", 0, 0, 0], ["Cu", "8i", 0.0587, 0.6483, 0], ["Sb", "4f", 0.2865, 0.2865, 0]], "relaxed_in": "r²SCAN", "starting_structure": "a guess, made by putting other elements into a known structure and scaling its cell"}, "values": {"sites": {"Mg": {"Vzz_1e21_V_per_m2": 1.48, "asymmetry": 0.51, "isotope": "25Mg", "quadrupole_coupling_size_MHz": 7.14, "highest_NQR_line_MHz": 2.05}, "Cu": {"Vzz_1e21_V_per_m2": -1.45, "asymmetry": 0.61, "Vzz_axis": "along c", "isotope": "63Cu", "quadrupole_coupling_size_MHz": 7.72, "highest_NQR_line_MHz": 4.1}, "Sb": {"Vzz_1e21_V_per_m2": 14.1, "asymmetry": 0.6, "isotope": "121Sb", "quadrupole_coupling_size_MHz": 186, "highest_NQR_line_MHz": 52.5}}}, "ground_state": {"method": "r²SCAN", "program": "dft", "energy_above_hull_meV_per_atom": 121, "magnetic_order": "none"}, "notes_on_the_results": {"notes": ["By Löwdin's projections, Cu's d orbitals hold 9.81 electrons, and dxy + dx²−y² − (dxz + dyz)/2 − dz² is +0.01, with z along the axis of Vzz. These counts move charge from anions to cations, so they compare only between sites with like neighbours, and to about 0.03 electron. A positive imbalance makes Vzz more positive, but uneven p orbitals, which aren't counted, often outweigh it.", "At Mg and Sb, a coarser mesh of k-points may change the gradient by up to a quarter, or by 0.04 × 10²¹ V/m² where it is small.", "The remaining notes are on the crystal's structure and ground state.", "The crystal's relaxation moved far from the starting structure."]}, "run_times": {"this_property": ["r²SCAN single point with electric field gradients (14 atoms, 720 k-points): 8 s on 16 vCPUs (AMD EPYC).", "r²SCAN single point with electric field gradients (14 atoms, 350 k-points): 25 s on 4 vCPUs (AMD EPYC).", "r²SCAN single point (14 atoms, 350 k-points): 37 s on 4 vCPUs (AMD EPYC).", "Together these used 6.3 vCPU-minutes."]}}